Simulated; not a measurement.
{"formula": "CuInS2", "space_group": "I-42d", "property": "point defect", "of": {"defect": "interstitial H"}, "method": {"name": "DD-RSH-CAM supercell at one k-point, with the atoms held where r²SCAN left them after a search in PBEsol, and corrected for its size", "program": "VASP 6.6.1, with our DFT code for the band gap and the permittivities, our DFT code for the step to the valence-band top, and pydefect 0.10.1 for the correction", "known_error": "Hydrogen's levels were 0.13 eV from measured ones on average in eight semiconductors. Any check of this hybrid's levels against measurement, here or in the notes, used r²SCAN's step from the supercell's highest filled level to the valence-band top. None was repeated with the hybrid's own step, which is used here. That step is calculated in our DFT code, and is taken to be the same in VASP."}, "notes": ["Those differ slightly, which adds to the error of any difference between the runs, and can by itself fail a check.", "Only its likeliest places were calculated, so a lower one may have been missed. Only the nearest neighbours are listed, so longer bonds may be left out.", "The remaining notes are on the crystal's structure and ground state.", "r²SCAN puts Cu's and Ag's filled d levels too high, so such a compound's gap is typically 0.6 to 1.1 eV too narrow, and can close."], "caution": "Some of these results are doubtful; see the notes after them.", "structure": {"cell": {"a": 5.522, "c": 11.131}, "sites": [["Cu", "4a", 0, 0, 0], ["In", "4b", 0, 0, 0.5], ["S", "8d", 0.2217, 0.25, 0.125]], "relaxed_in": "r²SCAN", "starting_structure": "a measured one from the Crystallography Open Database"}, "values": {"host_band_gap_eV": 1.63, "stable_charges": [1, -1], "further_charges_may_be_stable": true, "transition_levels": [{"charges": "+1/-1", "above_valence_band_eV": 1.48, "below_conduction_band_eV": 0.16}]}, "ground_state": {"method": "r²SCAN", "program": "our DFT code", "energy_above_hull_meV_per_atom": 0, "magnetic_order": "none"}, "notes_on_the_results": {"notes": ["Charges from +1 to −1 were calculated, in a supercell of 48 atoms whose images lie 10.4 Å apart. There, at one mean-value k-point, away from Γ, VASP relaxed ten defect structures with PBEsol, and then, with r²SCAN, the best at each charge that the defect held. A relaxation stops, often at its first step in the second functional, once it is predicted to gain under 4 meV more in the first or 8 meV in the second, and that gain is counted. One that runs out of steps may have up to 50 meV left. The size correction (after Kumagai and Oba) uses a static permittivity of 11.0 to 11.5 by axis, from our DFT code's perturbation theory with r²SCAN. That functional gives this crystal a direct gap of only 0.36 eV, so the permittivity is a rough one, from a coarse k-mesh that avoids the points of high symmetry.", "VASP then ran DD-RSH-CAM on three of the defect's structures and on the perfect cell, with the atoms held. Those are the states that were stable in r²SCAN or might become so, and the hybrid hasn't tested any other charge. The valence-band top is the perfect cell's highest level, moved by DD-RSH-CAM's own step from its k-point to the true top, and the gap of 1.6 eV is DD-RSH-CAM's by our DFT code. The step from the perfect cell's highest filled level to the valence-band top is 0.32 eV, by two DD-RSH-CAM runs in our DFT code on r²SCAN's structures: the perfect supercell at its one k-point, and the crystal's own cell on a k-mesh. Having only one k-point shifts that level, usually downwards through the exact exchange, and counting the step from it cancels that error. DD-RSH-CAM's share of exact exchange falls from 100% at short range to 11% at long range, which is the inverse of the crystal's electronic permittivity, and is half way between at 0.4 Å. In our tests DD-RSH-CAM gives Cu₂O its measured gap, but makes those of CuCl, CuBr and CuI 0.5 to 0.8 eV too wide.", "As the Fermi level rises through the gap, the defect's charge goes from +1 to −1. (+1/−1) lies 1.48 eV above the valence-band top and 0.16 eV below the conduction-band bottom. It takes more than one electron at once, but there the charge 0 lies 0.07 eV higher, so near that a negative U isn't shown.", "Counting from the valence-band top, the study from r²SCAN's energies, in HSE06's gap of 1.2 eV, has (+1/−1) at 1.13 eV. That puts (+1/−1) 0.06 eV below HSE06's conduction-band bottom.", "At a charge of +1, it has 1 S at 1.40 Å. At a charge of −1, it has 2 In at 1.89 Å."]}, "run_times": {"this_property": ["Our DFT code, r²SCAN DFPT permittivity and Born charges with their ground state (8 atoms, 245 k-points, further k-points of its own for the field's response): 40 s on 16 vCPUs (AMD EPYC).", "Our DFT code, RPA@r²SCAN dielectric matrix at one q-point with its ground state (8 atoms, 4 k-points, 708 empty bands, 150 eV screening cutoff): 10 s on 16 vCPUs (AMD EPYC).", "Our DFT code, DD-RSH-CAM single point (8 atoms, 5×5×5 k-mesh): 59 s on 16 vCPUs (AMD EPYC).", "Our DFT code, r²SCAN single point (8 atoms, 75 k-points): 6 s on 4 vCPUs (AMD EPYC).", "Our DFT code, HSE06 single point (8 atoms, 5×5×5 k-mesh): 32 s on 16 vCPUs (AMD EPYC).", "Our DFT code, r²SCAN single point with band energies (8 atoms, 147 k-points, bands at 4 k-points): 9 s on 4 vCPUs (AMD EPYC).", "Our DFT code, r²SCAN DFPT permittivity and Born charges with their ground state (8 atoms, 75 k-points): 8.7 min on 4 vCPUs (AMD EPYC).", "Our DFT code, r²SCAN DFPT Γ-point phonons with their ground state (8 atoms, 75 k-points): 4.8 min on 16 vCPUs (AMD EPYC).", "pydefect, finite-size charge corrections, 12 runs: 2 to 3 s each on 4 vCPUs, summing to 25 s.", "Our DFT code, DD-RSH-CAM single point of the perfect supercell for the step to the valence-band top (48 atoms, 1 k-point): 51 s on 16 vCPUs (Intel Xeon).", "Our DFT code, DD-RSH-CAM single point with band edges for the step to the valence-band top (8 atoms, 125 k-points): 52 s on 16 vCPUs (Intel Xeon).", "Its runs, timed or not, include those on the perfect crystal, and the semilocal search for the defect's structures."]}}